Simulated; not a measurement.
{"formula": "C12H12CdO6", "space_group": "C222_1", "property": "surface energy and band edges", "of": {"face": "(0 1 0)", "termination": "half a plane of Cd, with 2 O at 0.16 Å beneath it as cut"}, "method": {"name": "r²SCAN+rVV10 on a slab", "program": "dft"}, "notes": ["The cut leaves half of one plane on each side, and a face that ends in a whole plane can have very different values.", "The cut breaks 6.1 Cd–O (2.22 to 2.40 Å) bonds per nm², besides 4.1 H···O (1.68 Å) hydrogen bonds, for the two new faces together.", "The slab is bare and stoichiometric. A learned potential (PET-OMat) chose its cut and starting positions, from which r²SCAN+rVV10 relaxed it.", "The remaining notes are on the crystal's structure and ground state.", "The gap in r²SCAN+rVV10 is typically 20 to 30% too narrow, by our tests."], "caution": "Some of these results are doubtful; see the notes after them.", "structure": {"cell": {"a": 5.301, "b": 11.944, "c": 18.609}, "sites": [["Cd", "4a", 0.0508, 0, 0], ["H", "4b", 0, 0.5374, 0.25], ["H", "4b", 0, 0.951, 0.25], ["H", "8c", 0.0661, 0.2276, 0.1241], ["H", "8c", 0.0055, 0.4299, 0.5696], ["H", "8c", 0.1406, 0.3141, 0.5462], ["H", "8c", 0.1751, 0.4549, 0.3406], ["H", "8c", 0.2115, 0.1379, 0.3294], ["C", "4b", 0, 0.628, 0.25], ["C", "4b", 0, 0.8599, 0.25], ["C", "8c", 0.0377, 0.3174, 0.1242], ["C", "8c", 0.1649, 0.3147, 0.7945], ["C", "8c", 0.1684, 0.1974, 0.7948], ["C", "8c", 0.1528, 0.3644, 0.339], ["C", "8c", 0.2245, 0.3803, 0.0826], ["O", "8c", 0.1259, 0.173, 0.5418], ["O", "8c", 0.1667, 0.3948, 0.5562], ["O", "8c", 0.2416, 0.4867, 0.0877]], "relaxed_in": "r²SCAN+rVV10", "starting_structure": "a measured one from the Crystallography Open Database", "slab": {"atoms": 186, "thickness_A": 17.9, "surface_cell": {"a": 5.3, "b": 18.61, "gamma": 90.0}}}, "values": {"surface_energy_J_per_m2": null, "ionisation_energy_eV": null, "electron_affinity_eV": null}, "ground_state": {"method": "r²SCAN+rVV10", "program": "dft", "energy_above_hull_meV_per_atom": 153, "magnetic_order": "none"}, "notes_on_the_results": {"notes": ["More than 3.5 Å below the face, neighbouring atoms move 0.6 Å against each other as the slab relaxes, so it may no longer be a piece of this crystal. So its figures are unreliable, and none is given as a value.", "The remaining notes are on the crystal's structure and ground state.", "Its volume ends 6% smaller than in the measured structure from which it began. The calculation leaves out thermal and zero-point expansion."], "on_the_method": {"known_error": "None applies, since it gives no value."}}, "run_times": {"this_property": ["The learned potential PET-OMat, first guess at the structure, which DFT may not use (62 atoms): 18 s on 4 vCPUs (Intel Xeon).", "The learned potential PET-OMat, screening and relaxations of candidate slabs, 8 runs: from 7 s (at most 128 atoms) to 12 min (at most 200 atoms, 8 faces) on 16 vCPUs, summing to 48 min.", "r²SCAN+rVV10 single point, 14 runs: from 17 s (62 atoms, 20 k-points) to 13 min (248 atoms, 33 k-points, cell with vacuum) on 16 vCPUs (Intel Xeon), summing to 38 min.", "r²SCAN+rVV10 single point (310 atoms, 33 k-points, cell with vacuum): 21 min on 32 vCPUs (Intel Xeon).", "r²SCAN+rVV10 relaxation in a fixed cell, 4 runs (4 k-points, cell with vacuum): from 2.8 min (186 atoms, 17 steps) to 8.3 min (186 atoms, 24 steps) on 16 vCPUs (Intel Xeon), summing to 18 min.", "r²SCAN+rVV10 single point with band energies, 3 runs: from 14 s (62 atoms, 20 k-points, bands at 1 k-point) to 3.6 min (248 atoms, 4 k-points, bands at 13 k-points, cell with vacuum) on 16 vCPUs (Intel Xeon), summing to 4.1 min.", "HSE06 single point with band energies (62 atoms, 20 k-points, bands at 2 k-points): 45 s on 32 vCPUs (Intel Xeon).", "HSE06 single point (186 atoms, 3 k-points, cell with vacuum): 7.3 min on 16 vCPUs (Intel Xeon).", "Together these used 42 vCPU-hours.", "These runs were for 5 cuts of its faces together."]}}